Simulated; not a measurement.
{"formula": "Y2Pd6P3", "space_group": "P-62m", "property": "orbital make-up of the electronic states", "method": {"name": "r²SCAN, with Löwdin's projections of the states", "program": "our DFT code", "known_error": "In our tests on 61 crystals, our DFT code and VASP agreed within 0.05 eV on a centre and 1 point on a share nine times in ten, but another choice of orbitals often changes a share by 10 to 60% of itself, and typically moves a centre by 0.1 eV, or by 0.3 for an early metal's d and 0.7 for a metal's p."}, "notes": ["Our DFT code projects the states on free atoms' orbitals, made orthogonal by Löwdin's method, and our own script averages over energy, so counts and shares are approximate.", "A shell's centre is the mean energy of the middle 80% of its filled states, over all its element's atoms, and its marks are the means around their 10% and 90% points. Its count includes its share of the bonds, so a formally empty shell has one too.", "Energies are from the Fermi level, and states are counted down to −12 eV, or −17 for Y 4d and P 3p. A shell may have gaps between its marks, so its centre is a mean and needn't be a level. Weight in a distant band can pull a mark far out, and the centre too.", "Densities of states are of both spins, and are converged to about 5%, except beside narrow peaks and in dips. Those at the Fermi level are averaged over about 0.1 eV, so beside a steep edge they take in its tail.", "The rest of the states lies in shells that aren't named, such as most elements' outer s, or in no orbital, as between the atoms. Most metals' empty p shells aren't projected on, so their neighbours' counts and shares take in part of that weight.", "The d shell of Y is wide enough to take in part of the neighbours' states, so its weight in the filled states and at the Fermi level can be too high."], "structure": {"cell": {"a": 7.238, "c": 4.134}, "sites": [["Y", "2c", "1/3", "2/3", 0], ["Pd", "3f", 0.2157, 0, 0], ["Pd", "3g", 0.6884, 0, 0.5], ["P", "3g", 0.3669, 0, 0.5]], "relaxed_in": "r²SCAN", "starting_structure": "a calculated one from the Alexandria database"}, "values": {"filled_shells": {"Y 4d": {"electrons_per_atom": 2.0, "centre_eV": -3.18, "lower_mark_eV": null, "upper_mark_eV": -0.5}, "Pd 4d": {"electrons_per_atom": 9.2, "centre_eV": -3.69, "lower_mark_eV": -5.8, "upper_mark_eV": -1.8}, "P 3p": {"electrons_per_atom": 3.7, "centre_eV": -4.75, "lower_mark_eV": -6.5, "upper_mark_eV": -1.0}}, "states_at_the_fermi_level_per_eV_per_atom": 0.4, "mean_states_per_eV_per_atom_in_ranges_from_the_fermi_level": {"−1.5 to 0 eV": 0.44, "−0.3 to 0 eV": 0.33, "0 to 0.3 eV": 0.49, "0 to 1.5 eV": 0.44}, "shares_at_the_fermi_level_percent": {"Pd 4d": 36, "P 3p": 23, "Y 4d": 22, "the rest": 19}, "states_at_the_fermi_level_per_eV_per_atom_of_its_element": {"Y 4d": 0.49, "Pd 4d": 0.27, "P 3p": 0.34}}, "ground_state": {"method": "r²SCAN", "program": "our DFT code", "energy_above_hull_meV_per_atom": 27, "magnetic_order": "none"}, "notes_on_the_results": {"notes": ["Part of Y 4d lies far down, among the s bands, which pull its lower mark down to −8.4 eV, so that isn't given as a value.", "Within 1.5 eV of the Fermi level the density of states, per eV and atom and averaged over about 0.1 eV, is highest (0.66) at the lower end of that range. Within 1.5 eV of the Fermi level it is lowest (0.28) at −0.60 eV."]}, "run_times": {"this_property": ["Our DFT code, r²SCAN single point with density of states (11 atoms, 324 k-points, 1,936-point k-mesh for the density of states): 28 s on 16 vCPUs (AMD EPYC)."]}}